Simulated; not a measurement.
{"material": "amorphous Si₇₃La₂₇ oxide", "nominal_atomic_percent": {"La": 9.42, "O": 65.1, "Si": 25.48}, "how_its_cells_were_made": "The learned potential PET-MAD-S 1.6 cooled 6 melts of about 102 atoms (starting temperature 3300 to 4100 K) at 73 to 90 K/ps, with its pressure corrected to DFT's, to 45% of their starting temperature, and then to 300 K in a few ps. VASP, in r²SCAN+rVV10 without spin, then relaxed each glass's atoms and volume at 0 K. Springs kept the hot anions from pairing. So fast a quench leaves more disorder than a real glass has, and the composition may really crystallise or unmix.", "cell": "Number 4 of 6. One cell's values scatter about the glass's.", "atoms_in_the_cell": {"La": 8, "O": 64, "Si": 26}, "structure": {"method": "A learned potential's quench, last relaxed in r²SCAN+rVV10 by our DFT code.", "cubic_cell_side_angstrom": 11.146, "positions_angstrom": {"La": [[2.21, 0.85, 3.28], [11.11, 9.5, 10.97], [7.16, 9.95, 1.0], [3.17, 7.39, 4.23], [7.86, 2.64, 6.61], [1.08, 5.47, 1.64], [2.78, 5.7, 7.87], [4.47, 1.36, 0.19]], "O": [[1.93, 1.74, 5.39], [0.87, 7.0, 3.72], [6.78, 6.58, 6.44], [1.56, 6.71, 6.17], [6.29, 3.6, 0.02], [3.2, 5.54, 2.89], [2.9, 1.12, 7.75], [8.95, 8.26, 7.84], [2.69, 9.95, 8.96], [8.54, 2.98, 10.32], [9.11, 3.17, 4.41], [7.01, 1.74, 4.06], [5.24, 8.57, 5.38], [10.83, 7.17, 0.57], [5.8, 10.0, 7.41], [4.4, 3.56, 4.23], [4.36, 8.09, 10.01], [0.96, 10.64, 7.05], [8.33, 5.52, 3.93], [10.38, 7.89, 5.66], [3.58, 3.47, 6.74], [10.8, 1.93, 1.09], [4.61, 1.14, 2.78], [10.58, 5.29, 5.23], [5.02, 5.55, 8.26], [7.66, 4.75, 8.36], [0.41, 1.88, 9.75], [0.44, 10.81, 2.19], [3.35, 9.96, 6.38], [9.04, 5.53, 10.54], [10.43, 4.61, 2.6], [6.4, 5.27, 2.08], [4.11, 5.75, 5.7], [8.49, 6.89, 1.72], [7.33, 9.85, 9.41], [6.93, 7.18, 8.98], [2.35, 9.14, 0.22], [10.06, 3.89, 8.53], [6.95, 1.14, 0.48], [5.3, 0.47, 9.45], [10.43, 10.39, 9.04], [7.38, 0.92, 7.84], [7.89, 8.72, 5.44], [1.27, 3.22, 7.61], [4.03, 7.74, 1.49], [6.55, 7.24, 3.72], [8.87, 8.16, 10.51], [9.36, 0.96, 3.07], [1.24, 3.88, 0.01], [1.92, 7.42, 9.32], [2.95, 9.59, 2.93], [2.16, 1.35, 0.53], [6.61, 10.47, 3.09], [5.22, 0.18, 5.17], [10.36, 1.5, 7.48], [4.36, 3.65, 1.59], [4.77, 5.74, 0.03], [4.63, 10.26, 0.86], [9.63, 10.36, 6.45], [8.1, 2.99, 1.89], [6.12, 3.87, 6.16], [2.1, 3.18, 2.81], [6.45, 7.81, 0.5], [9.43, 10.74, 0.81]], "Si": [[3.5, 9.31, 1.46], [9.28, 6.86, 0.3], [4.64, 4.22, 5.69], [6.65, 7.71, 5.29], [0.93, 2.31, 0.12], [5.82, 0.57, 3.68], [2.41, 2.33, 6.76], [0.26, 6.73, 5.2], [4.99, 7.35, 0.19], [8.37, 2.2, 3.28], [2.85, 8.6, 9.85], [10.3, 0.54, 1.8], [8.8, 4.34, 9.49], [2.47, 10.71, 7.55], [7.45, 6.25, 2.8], [6.43, 10.98, 8.56], [6.52, 5.97, 7.96], [9.71, 4.68, 3.99], [7.98, 8.38, 9.13], [7.54, 2.6, 0.41], [11.11, 2.63, 8.41], [4.95, 10.03, 6.08], [10.61, 10.99, 7.58], [5.47, 4.63, 0.95], [3.48, 3.95, 2.96], [9.24, 8.79, 6.34]]}}, "density": {"method": "The volume that VASP's r²SCAN+rVV10 gave after the learned potential's quench.", "known_error": "It was 4% from the measured density (root mean square) in 45 oxide glasses and dense films.", "g_per_cm3": 3.44}, "thermal_conductivity": {"method": "Calculated by the harmonic theory of Allen and Feldman, in r²SCAN+rVV10 without spin, by our plane-wave PAW DFT code. That relaxed the cell's atoms again at its volume, to 0.003 eV/Å, and found its force constants by perturbation theory, at 500 eV and Γ. They were interpolated to 4×4×4 wavevectors, with the long-ranged forces of the Born charges. A mode's diffusivity sums its couplings to the others by the heat flux, and we gave that sum's delta function a Gaussian's standard deviation of 1.4 meV, which is four spacings of the lower half of the modes. The modes have Bose–Einstein statistics, and the structure is frozen at every temperature. Anharmonicity, the long free paths of sound waves, any electrons' heat and a film's interfaces are left out.", "known_error": "It usually reads low, and it failed its check on films. For about 55 bulk oxide glasses at room temperature, it gave a median 0.8 of the measured value, and 0.65 to 1.1 for eight in ten. About a quarter of those were measured as diffusivities, which we multiplied by our own heat capacities. For 19 oxide and nitride films the median was 0.8 too, but that range was 0.5 to 1.6, and it predicted the changes between one laboratory's films no better than assuming none. In–Zn and In–Ga–Zn oxides read 0.45 to 0.75, and no oxide of Hf or Zr could be checked. Other temperatures are nearly unchecked, and the cold values can be much lower still, as Si₃N₄'s was at 100 K.", "at_300_k_w_per_m_k": 0.71, "along_x_y_and_z_at_300_k_w_per_m_k": [0.71, 0.726, 0.693], "by_temperature_w_per_m_k": {"100 K": 0.375, "150 K": 0.504, "200 K": 0.594, "250 K": 0.659, "300 K": 0.71, "400 K": 0.781, "500 K": 0.827, "600 K": 0.857}}, "dielectric_response": {"method": "Perturbation theory in r²SCAN+rVV10 by our DFT code, on a shifted 2×2×2 mesh, with the ions' part from the harmonic modes at Γ. One soft mode can dominate that part in a cell.", "known_error": "These weren't themselves checked against measurements. In 356 oxide cells both constants were a median 2% above those of a method in VASP, whose static constant erred by about 25% against measured oxides. That one was 1.6 to 1.8 times too high for five of nine films with much La or Zr, and only 0.4 to 0.6 of the four highest measured constants, those of Nb₂O₅, SrTa₂O₆, LaLuO₃ and a bismuth borate.", "electronic_dielectric_constant": 2.69, "static_dielectric_constant": 7.54, "mean_born_charges_e": {"La": 3.91, "O": -1.83, "Si": 3.29}}, "run_times": ["r²SCAN+rVV10 relaxation, perturbation theory with a field and Allen–Feldman sums in our DFT code (98 atoms): 430 s on 16 vCPUs (AMD EPYC)."]}